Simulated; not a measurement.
{"formula": "La4GePS2", "space_group": "P2/m", "property": "plasma frequency and Fermi velocity", "method": {"name": "r²SCAN+rVV10", "program": "The DFT code and BoltzTraP2 26.3.1", "known_error": "In our tests on 28 metals, its plasma frequencies missed the measured ones by 13% in the median and were mostly too high, most of all in the magnets Fe and FeSn, at 1.7 and 2.6 times the measured."}, "notes": ["BoltzTraP2 interpolated the bands from 1936 irreducible k-points. The sums over the Fermi surface are at 300 K, without spin–orbit coupling. The plasma frequency is Drude's, unscreened. All electrons are taken to have one mean free path λ, which isn't calculated. Correlations that make electrons heavier are left out."], "values": {"plasma_frequency_eV": 3.27, "rms_fermi_velocity_1e5_m_per_s": 6.42, "resistivity_times_mean_free_path_1e-16_ohm_m2": 29.5, "lowest_plasma_frequency_eV": 3.25, "highest_plasma_frequency_eV": 3.28, "resistivity_times_mean_free_path_along_best_axis_1e-16_ohm_m2": 29.1, "resistivity_times_mean_free_path_along_worst_axis_1e-16_ohm_m2": 30.3}, "structure": {"cell": {"a": 7.354, "b": 4.273, "c": 7.394, "beta": 109.65}, "sites": [["La", "2m", 0.2452, 0, 0.747], ["La", "2n", 0.2484, 0.5, 0.2512], ["Ge", "1a", 0, 0, 0], ["P", "1f", 0, 0.5, 0.5], ["S", "1e", 0.5, 0.5, 0], ["S", "1g", 0.5, 0, 0.5]], "relaxed_in": "r²SCAN+rVV10", "starting_structure": "a calculated one from the Alexandria database"}, "ground_state": {"method": "r²SCAN+rVV10", "program": "dft", "energy_above_hull_meV_per_atom": 12, "magnetic_order": "none"}, "notes_on_the_results": {"notes": ["The plasma frequency is 3.28 eV at 10° from the normal to the ab plane, 3.28 at 10° from a and 3.25 along b, with a root mean square of 3.27.", "The resistivity times λ is 29.1 × 10⁻¹⁶ Ω m² at 25° from the normal to the ab plane, 29.2 along b and 30.3 at 25° from a, with a harmonic mean of 29.5."]}, "run_times": {"this_property": ["r²SCAN+rVV10 single point with band energies, 7 runs (8 atoms, 224 k-points): from 8 s (bands at 100 k-points) to 59 s (bands at 1,936 k-points) on 16 vCPUs, summing to 2.7 min.", "BoltzTraP2, band interpolation and Boltzmann transport, 4 runs (8 atoms, 3 bands): from 3 s (275 irreducible k-points) to 19 s (1,936 irreducible k-points) on 4 vCPUs (AMD EPYC), summing to 31 s.", "Together these used 45 vCPU-minutes."]}}